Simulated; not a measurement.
{"formula": "EuMnI4", "space_group": "P2/m", "property": "effective masses", "method": {"name": "r²SCAN+U+rVV10 without spin–orbit coupling or phonons, as the bare bands' conductivity masses, averaged over each edge's carriers at 300 K", "program": "The DFT code and BoltzTraP2 26.3.1"}, "notes": ["The layers lie in the bc plane.", "A carrier's mass is the harmonic mean over directions.", "The distance to the next band is the least at one k-point, among the states within 0.1 eV of the edge.", "Spin–orbit coupling on its heavy atoms can change the masses markedly.", "The moments are held in their order, which a real crystal may have lost at 300 K. Another order, even of nearly the same energy, can halve or double a heavy mass.", "Values are capped at 50 mₑ. A heavier mass is only rough, and the interpolation's noise can make it far too light.", "These masses can depend strongly on the U, and with the same U two codes differed by a quarter in one of our tests. Real carriers in such a crystal may hop as small polarons, which are left out.", "The remaining notes are on the crystal's structure and ground state.", "r²SCAN can make the volume of a compound of divalent Eu 5% too small.", "r²SCAN puts europium's filled 4f states too high, so the real gap may be much wider than r²SCAN's.", "With spin–orbit coupling a gap in r²SCAN+U+rVV10 is usually too narrow, so it needn't be nearer the real one than the gap without.", "r²SCAN+U+rVV10 can choose the wrong magnetic order, or give one to a crystal that really has none."], "caution": "Some of these results are doubtful; see the notes after them.", "structure": {"cell": {"a": 6.918, "b": 4.338, "c": 7.695, "beta": 89.35}, "sites": [["Eu", "1a", 0, 0, 0], ["Mn", "1f", 0, 0.5, 0.5], ["I", "2m", 0.2418, 0, 0.6428], ["I", "2n", 0.2625, 0.5, 0.1917]], "relaxed_in": "r²SCAN+U+rVV10 (U = 1.7 eV on Mn)", "starting_structure": "a calculated one, made by putting other elements into a structure from the Materials Project or the Crystallography Open Database and relaxing it with the learned potential PET-OMat"}, "values": {"electron_mass_mₑ": 0.83, "electron_masses_by_direction_mₑ": {"along c": 0.49, "along b": 0.66, "along a": 16}, "electron_mass_within_layers_mₑ": 0.56, "electron_density_of_states_mass_mₑ": 1.2, "effective_density_of_conduction_states_at_300_K_per_cm3": 3.3e+19, "distance_to_the_next_conduction_band_of_its_spin_eV": 0.25, "hole_mass_mₑ": 15, "hole_masses_by_direction_mₑ": {"along b": 5.1, "along c": "over 50", "along a": "over 50"}, "hole_mass_within_layers_mₑ": 9.9, "hole_density_of_states_mass_mₑ": 11, "effective_density_of_valence_states_at_300_K_per_cm3": 9e+20, "distance_to_the_next_valence_band_of_its_spin_eV": 0.0}, "ground_state": {"method": "r²SCAN+U+rVV10", "program": "dft", "energy_above_hull_meV_per_atom": 33, "magnetic_order": "antiferromagnetic", "kind_of_order_is_decided_in_this_method": false}, "notes_on_the_results": {"notes": ["Holes: 5.12 mₑ along b, 150 along c and over 14000 along a, with a harmonic mean of 14.9. Within the layers the mass runs from 5.12 mₑ along b to 150 along c, with a harmonic mean of 9.90, or 9.28 with the heavier counted as 50. Their density-of-states mass, with all bands and valleys, is 10.9 mₑ. At the edge's own wavevector, the next band of its spin lies 0.07 eV lower. Among the states within 0.1 eV of the edge, that vertical distance falls to zero.", "The gap of these bands, 0.72 eV, is well under HSE06's, 2.57, so their edges may be other states than the real ones, or have other shapes.", "The magnetic cell is twice as large as the crystal's primitive cell. That folds the bands, so the next band can be the same one, brought from another wavevector.", "r²SCAN+U+rVV10 puts europium's filled 4f states too high, so the holes here may be theirs where a real crystal's aren't.", "The remaining notes are on the crystal's structure and ground state.", "The magnetic order is undecided, since the lowest states are too close to rank with confidence."], "on_the_method": {"known_error": "We have no test on magnets or on bands as narrow as its holes', whose masses depend strongly on the functional and the U, and whose real carriers often hop as small polarons."}}, "run_times": {"this_property": ["r²SCAN+U+rVV10 single point with band energies, 6 runs (12 atoms, 98 k-points, spin-polarised): from 40 s (bands at 40 k-points) to 4.0 min (bands at 320 k-points) on 16 vCPUs (Intel Xeon), summing to 13 min.", "BoltzTraP2, band interpolation and Boltzmann transport (12 atoms, 20 bands, 736 irreducible k-points): 23 s on 4 vCPUs (Intel Xeon).", "Together these used 3.5 vCPU-hours."]}}